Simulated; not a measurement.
{"formula": "Zr2N2Se", "space_group": "P6_3/mmc", "property": "point defect", "of": {"defect": "Se vacancy"}, "method": {"name": "DD-RSH-CAM supercell at one k-point, with the atoms held where r²SCAN left them after a search in PBEsol, and corrected for its size", "program": "VASP 6.6.1, with our DFT code for the band gap and the permittivities, and pydefect 0.10.1 for the correction", "known_error": "Seven anion vacancies' levels were 0.2 eV from measured ones on average."}, "notes": ["Charges from +2 to 0 were calculated, in a supercell of 70 atoms whose images lie 9.7 Å apart. There, at one mean-value k-point, away from Γ, VASP relaxed five defect structures with PBEsol, and then, with r²SCAN, the best at each charge that the defect held. A relaxation stops, often at its first step in the second functional, once it is predicted to gain under 4 meV more in the first or 8 meV in the second, and that gain is counted. One that runs out of steps may have up to 50 meV left. The size correction (after Kumagai and Oba) uses a static permittivity of 21 to 28 by axis.", "VASP then ran DD-RSH-CAM on three of the defect's structures and on the perfect cell, with the atoms held. Those are the states that were stable in r²SCAN or might become so, and the hybrid hasn't tested any other charge. The valence-band top is the perfect cell's highest level, moved by r²SCAN's step from its k-point to the true top, and the gap of 1.2 eV is DD-RSH-CAM's by our DFT code. DD-RSH-CAM's share of exact exchange falls from 100% at short range to 11% at long range, which is the inverse of the crystal's electronic permittivity, and is half way between at 0.3 Å. Where a band edge is made of d levels whose shell isn't full, DD-RSH-CAM's gap can be far too wide: by 1 to 3 eV in the monoxides from MnO to NiO (Liu et al., 2020, J. Phys.: Condens. Matter 32, 015502). In our tests it is 0.7 eV too wide in TiO₂, whose shell is empty, and in LiCoO₂, whose cobalt has no moment, it is 6.5 eV where HSE06 gives 4.2.", "A shallow level's depth isn't the hybrid's own, since the model takes its mass and permittivity from the study in r²SCAN."], "caution": "Some of these results are doubtful; see the notes after them.", "structure": {"cell": {"a": 3.653, "c": 13.259}, "sites": [["Zr", "4f", "1/3", "2/3", 0.0982], ["N", "4f", "1/3", "2/3", 0.5658], ["Se", "2b", 0, 0, 0.25]], "relaxed_in": "r²SCAN", "starting_structure": "a calculated one from the Materials Project"}, "values": {"host_band_gap_eV": 1.2, "stable_charges": [2, 1, 0], "further_charges_may_be_stable": true, "transition_levels": [{"charges": "+2/+1", "above_valence_band_eV": 1.16, "below_conduction_band_eV": 0.04, "kind": "shallow donor"}, {"charges": "+1/0", "above_valence_band_eV": 1.19, "below_conduction_band_eV": 0.01, "kind": "shallow donor"}]}, "ground_state": {"method": "r²SCAN", "program": "our DFT code", "energy_above_hull_meV_per_atom": 0, "magnetic_order": "none"}, "notes_on_the_results": {"notes": ["As the Fermi level rises through the gap, the defect's charge goes from +2 to +1, then 0. (+2/+1) is shallow: no deeper state of its electron was found, and a hydrogen-like model with a calculated band mass of 0.42 free-electron masses binds it by roughly 0.045 eV. (+1/0) is shallow: no deeper state of its electron was found, and a hydrogen-like model with a calculated band mass of 0.42 free-electron masses binds it by roughly 0.011 eV. No negative state was found to be stable in the gap.", "Counting from the valence-band top, the study from r²SCAN's energies, in HSE06's gap of 1.2 eV, has (+2/+1) at 1.08 eV; (+1/0) not settled. That puts (+2/+1) 0.08 eV below HSE06's conduction-band bottom.", "At a charge of +2, its 6 nearest Zr (at first 2.92 Å away) move about 0.1 Å outwards, and its 6 nearest N (at first 3.23 Å away) move about 0.1 Å inwards.", "No run was made at a negative charge, since the search stops where PBEsol shows no level of the defect's own for more electrons, so such a state isn't ruled out.", "The remaining notes are on the crystal's structure and ground state.", "Learned potentials relaxed some other structures of this formula and put them higher, and DFT didn't calculate them, so one may still be lower.", "At its size, the gap in r²SCAN is typically 20 to 40% too narrow, by our tests, and can be under half the real one."]}, "run_times": {"this_property": ["Our DFT code, r²SCAN DFPT permittivity and Born charges with their ground state (10 atoms, 128 k-points, further k-points of its own for the field's response): 12 s on 16 vCPUs (AMD EPYC).", "Our DFT code, RPA@r²SCAN dielectric matrix at one q-point with its ground state (10 atoms, 9 k-points, 639 empty bands, 150 eV screening cutoff): 12 s on 16 vCPUs (Intel Xeon).", "Our DFT code, DD-RSH-CAM single point (10 atoms, 128 k-points): 52 s on 16 vCPUs (Intel Xeon).", "Our DFT code, DD-RSH-CAM's screened stand-in single point with band energies (10 atoms, 128 k-points, bands at 1 k-point): 1.7 min on 16 vCPUs (Intel Xeon).", "Our DFT code, r²SCAN single point (10 atoms, 98 k-points): 6 s on 4 vCPUs (Intel Xeon Platinum 8488C).", "Our DFT code, HSE06 single point with band energies (10 atoms, 128 k-points, bands at 1 k-point): 42 s on 16 vCPUs (Intel Xeon).", "Our DFT code, r²SCAN single point with band energies (10 atoms, 192 k-points, bands at 4 k-points): 6 s on 4 vCPUs (Intel Xeon).", "Our DFT code, r²SCAN DFPT Γ-point phonons, permittivity and Born charges with their ground state (10 atoms, 128 k-points, further k-points of its own for the field's response): 19 s on 16 vCPUs (AMD EPYC).", "pydefect, finite-size charge corrections, 7 runs: 2 to 4 s each on 4 vCPUs, summing to 17 s.", "Its runs, timed or not, include those on the perfect crystal, and the semilocal search for the defect's structures."]}}